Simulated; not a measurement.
{"formula": "Ba2Ca2BiAsO", "space_group": "I4mm", "property": "quasiparticle band gap", "method": {"name": "G₀W₀ from r²SCAN, without phonons or spin–orbit coupling, but for the values that name the coupling", "program": "dft", "known_error": "In our tests on nine simple compounds of Tl, Pb or Bi, G₀W₀ from r²SCAN was 0.3 eV too wide on average with spin–orbit coupling."}, "notes": ["For the gap with spin–orbit coupling, each band edge is moved as the coupling moves it in r²SCAN.", "The DFT code gives the quasiparticle levels, and our own scripts extrapolate them in plane waves and k-points and interpolate them onto a denser mesh of k-points.", "Coordinates of k are in the reciprocal axes of the conventional cell.", "The remaining notes are on the crystal's structure and ground state.", "The ground state's two gaps alone don't show whether spin–orbit coupling has inverted the bands."], "structure": {"cell": {"a": 4.805, "c": 17.483}, "sites": [["Ba", "2a", 0, 0, 0], ["Ba", "2a", 0, 0, 0.3368], ["Ca", "4b", 0, 0.5, 0.1577], ["Bi", "2a", 0, 0, 0.7905], ["As", "2a", 0, 0, 0.5391], ["O", "2a", 0, 0, 0.1545]], "relaxed_in": "r²SCAN+rVV10", "starting_structure": "a calculated one from the Open Quantum Materials Database"}, "values": {"band_gap_eV": 1.28, "gap_type": "direct", "valence_top_at": "zone-boundary point k = (0, 0, 1)", "conduction_bottom_at": "zone-boundary point k = (0, 0, 1)", "least_direct_gap_eV": 1.28, "numerical_error_eV": 0.07, "quasiparticle_weight_at_valence_top": 0.76, "quasiparticle_weight_at_conduction_bottom": 0.77, "gap_between_the_same_states_in_r²SCAN_eV": 0.68, "gap_between_the_same_states_with_bare_exchange_eV": 5.4, "band_gap_with_spin_orbit_eV": 0.84, "least_direct_gap_with_spin_orbit_eV": 0.84}, "ground_state": {"method": "r²SCAN+rVV10", "program": "dft", "energy_above_hull_meV_per_atom": 13, "band_gap_eV": 0.64, "band_gap_with_spin_orbit_eV": 0.2, "magnetic_order": "none"}, "notes_on_the_results": {"notes": ["G₀W₀ starts from r²SCAN without rVV10, whose gap on this structure is 0.68 eV.", "On 72 k-points, with the screening and the empty bands cut off at 100 eV, G₀W₀'s gap is an unconverged 1.07 eV. Extrapolating the mesh, from 32 and 72 points, changes that by +0.04 eV. Extrapolating the basis, by runs with harder PAW files and cutoffs of up to 260 eV on a coarser mesh, and by a remainder that is fitted to higher cutoffs in small cells, changes it by +0.16 eV. The numerical error is about ±0.07 eV, mostly from the basis.", "With the coupling, r²SCAN's least direct gap is 0.23 eV. Its bands are taken not to be inverted, since the states on the gap's two sides don't exchange their weights on the elements."]}, "run_times": {"this_property": ["G₀W₀@r²SCAN quasiparticle energies with their ground state, 4 runs (7 atoms): from 25 s (2×2×2 k-mesh, 496 bands, 100 eV screening cutoff) to 1.7 min (2×2×2 k-mesh, 1,013 bands, 165 eV screening cutoff) on 4 vCPUs (Intel Xeon), summing to 4.5 min.", "G₀W₀@r²SCAN quasiparticle energies with their ground state, 2 runs (7 atoms): 20 s (2×2×2 k-mesh, 1,963 bands, 260 eV screening cutoff) and 31 s (72 k-points, 496 bands, 100 eV screening cutoff) on 16 vCPUs.", "r²SCAN+rVV10 single point with band energies (7 atoms, 147 k-points, bands at 12 k-points): 18 s on 4 vCPUs (Intel Xeon).", "r²SCAN single point, 2 runs (7 atoms): 8 s (75 k-points) and 14 s (243 k-points) on 4 vCPUs (AMD EPYC).", "r²SCAN single point with band energies, 6 runs (7 atoms, 147 k-points): from 8 s (bands at 6 k-points) to 66 s (bands at 66 k-points) on 4 vCPUs (AMD EPYC), summing to 2.1 min.", "r²SCAN+SOC single point with band energies (7 atoms, 72 k-points, with a search for the band edges over many further k-points): 14 s on 16 vCPUs (Intel Xeon).", "r²SCAN+SOC single point with band energies (7 atoms, 72 k-points, bands at 7 k-points): 37 s on 4 vCPUs (Intel Xeon).", "r²SCAN single point with band energies (7 atoms, 72 k-points, bands at 7 k-points): 21 s on 4 vCPUs (Intel Xeon).", "Together these used 50 vCPU-minutes."]}}